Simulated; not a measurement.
{"material": "amorphous Ge₄₅Sb₁₈Te₃₇", "nominal_atomic_percent": {"Ge": 45.0, "Sb": 18.0, "Te": 37.0}, "how_its_cells_were_made": "A learned potential (a NEP) cooled 6 melts of about 100 atoms (starting temperature 1200 K) at 0.7 K/ps, under 0.3 GPa, and another, PET-MAD, annealed them. VASP, in r²SCAN+rVV10 without spin, then relaxed each glass's atoms and volume at 0 K. The melts were cooled under a load, which was chosen to bring six trial glasses near their measured densities. So fast a quench leaves more disorder than a real glass has, and the composition may really crystallise or unmix.", "cell": "Number 2 of 6. One cell's values scatter about the glass's.", "atoms_in_the_cell": {"Ge": 45, "Sb": 18, "Te": 37}, "structure": {"method": "A learned potential's quench, last relaxed in r²SCAN+rVV10 by our DFT code.", "cubic_cell_side_angstrom": 14.385, "positions_angstrom": {"Ge": [[12.26, 0.76, 12.11], [1.58, 12.41, 13.66], [12.66, 9.96, 3.49], [0.81, 14.25, 0.74], [10.47, 7.44, 10.44], [10.76, 13.63, 10.84], [2.2, 6.27, 8.0], [0.17, 10.46, 14.04], [3.62, 2.23, 11.42], [10.53, 2.41, 8.4], [7.9, 13.07, 0.07], [9.45, 6.44, 7.02], [2.09, 1.95, 14.32], [0.26, 9.06, 10.06], [11.18, 11.28, 11.62], [9.51, 7.52, 12.79], [3.64, 10.57, 2.37], [4.71, 6.4, 7.67], [8.84, 11.35, 12.81], [11.61, 11.6, 5.02], [12.37, 11.63, 13.82], [11.3, 8.01, 4.07], [10.76, 6.6, 2.14], [0.76, 8.65, 12.45], [3.77, 0.81, 7.67], [6.49, 12.47, 4.53], [8.49, 0.14, 10.88], [13.74, 3.8, 9.86], [7.11, 5.05, 3.49], [2.63, 5.66, 0.66], [5.64, 13.17, 1.34], [9.11, 11.95, 4.73], [12.82, 14.04, 14.36], [13.56, 13.16, 5.11], [4.64, 5.47, 4.13], [7.59, 0.84, 7.21], [5.44, 3.26, 0.68], [0.68, 12.72, 11.3], [7.61, 2.12, 9.45], [8.14, 4.68, 5.74], [3.01, 5.99, 10.76], [11.34, 0.55, 1.77], [0.63, 2.18, 6.28], [5.61, 5.52, 13.79], [2.74, 8.4, 4.35]], "Sb": [[13.08, 6.81, 9.92], [12.03, 7.09, 6.46], [14.03, 3.9, 2.9], [8.13, 6.9, 1.81], [2.27, 9.08, 8.29], [0.68, 12.62, 2.9], [2.67, 12.68, 7.41], [8.5, 12.7, 7.35], [0.16, 14.06, 7.45], [7.87, 8.63, 7.25], [11.62, 8.04, 0.0], [10.54, 2.98, 1.02], [13.7, 6.38, 12.81], [0.63, 9.77, 2.18], [12.11, 9.97, 7.18], [13.3, 11.34, 9.71], [11.2, 4.33, 3.45], [4.37, 9.62, 10.25]], "Te": [[12.79, 3.48, 7.24], [4.06, 11.58, 14.1], [3.05, 12.55, 10.26], [4.15, 7.37, 2.16], [13.31, 3.17, 0.25], [8.88, 9.01, 4.34], [9.3, 2.24, 5.73], [5.91, 4.15, 7.11], [0.15, 9.99, 5.69], [1.35, 4.47, 12.21], [6.34, 10.66, 2.41], [9.57, 9.67, 9.34], [4.71, 1.06, 13.73], [8.38, 5.23, 13.73], [1.64, 6.11, 5.32], [6.22, 7.49, 9.54], [7.08, 12.33, 11.09], [5.23, 4.43, 11.33], [10.76, 10.46, 1.25], [9.15, 13.66, 2.47], [9.31, 5.33, 9.4], [3.3, 12.98, 3.73], [5.27, 7.78, 5.5], [8.6, 1.0, 13.38], [7.3, 2.6, 2.46], [3.36, 8.15, 12.57], [5.88, 11.39, 6.89], [0.2, 0.96, 10.93], [5.46, 0.94, 5.67], [3.1, 3.32, 2.15], [11.43, 3.18, 11.36], [5.31, 0.74, 9.8], [12.5, 1.04, 4.08], [11.23, 14.1, 8.29], [0.28, 6.48, 1.76], [7.48, 9.09, 13.1], [2.36, 3.04, 8.2]]}}, "density": {"method": "The volume that VASP's r²SCAN+rVV10 gave after the learned potential's quench.", "known_error": "It was about 4% under the measured density in 32 chalcogenide glasses and films.", "g_per_cm3": 5.68}, "thermal_conductivity": {"method": "Calculated by the harmonic theory of Allen and Feldman, in r²SCAN+rVV10 without spin, by our plane-wave PAW DFT code. That relaxed the cell's atoms again at its volume, to 0.003 eV/Å, and found its force constants by perturbation theory, at 300 eV and Γ. They were interpolated to 4×4×4 wavevectors. The long-ranged forces of the Born charges are left out in this cell, where the filled and empty levels at that k-point, which may be a defect's, lie within 0.5 eV, and the levels there are smeared by 0.05 eV. A mode's diffusivity sums its couplings to the others by the heat flux, and we gave that sum's delta function a Gaussian's standard deviation of 0.34 meV, which is four spacings of the lower half of the modes. The modes have Bose–Einstein statistics, and the structure is frozen at every temperature. Anharmonicity, the long free paths of sound waves, any electrons' heat and a film's interfaces are left out.", "known_error": "It usually reads low, and it failed its check on changes. For about 35 chalcogenide glasses and films at room temperature, it gave a median of about 0.75 of the measured value, and 0.6 to 1.15 for eight in ten. Most bulk selenides read about 0.7, as did Ge₂Sb₂Te₅, the best-measured film, while one laboratory's films and two Te-rich glasses mostly read high. It followed the changes among bulk Ge–Ga–Se glasses, but among like tellurides it did worse than assuming none. Other temperatures are unchecked, and many such glasses soften or crystallise below 600 K.", "at_300_k_w_per_m_k": 0.175, "along_x_y_and_z_at_300_k_w_per_m_k": [0.184, 0.172, 0.17], "by_temperature_w_per_m_k": {"100 K": 0.162, "150 K": 0.17, "200 K": 0.173, "250 K": 0.175, "300 K": 0.175, "400 K": 0.176, "500 K": 0.177, "600 K": 0.177}}, "run_times": ["r²SCAN+rVV10 relaxation, perturbation theory and Allen–Feldman sums in our DFT code (100 atoms): 921 s on 16 vCPUs (AMD EPYC)."]}